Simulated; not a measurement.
{"formula": "Si3N4", "space_group": "P6_3/m", "property": "a dopant's or impurity's charge states, levels and formation energy", "of": {"defect": "Nb on Si's site"}, "series": ["Guests on Si's site in Si3N4 (P6_3/m)", "Nb on Si's site in different crystals"], "results": {"r²SCAN": {"method": {"name": "r²SCAN supercell at one k-point, searched from several starting structures in PBEsol, corrected for its size, and set against HSE06's band edges, with the energies of the states that are stable or nearly so from a larger supercell of 168 atoms", "program": "VASP 6.6.1 for the supercells and the alignment of the band edges, and our DFT code for the host's permittivities, gap in HSE06 and competing phases, with our own scripts for the search, the relaxations and the size correction", "known_error": "As it's run here, against 33 measured levels of 4d and 5d metals on a site (21 in Si or Ge), this method was 0.18 eV off on average, or 14% of the gap (35% at worst), and mostly too high, where guessing mid-gap is 26% off. Any that it didn't find in the gap (5) count as at its edge. That passed our mark. As it's run here, 16 levels of single donors were 0.12 eV from measured ones on average, or 39% of their mean depth. It gave no value for 4 more, which may be the harder ones. The tests of the method as it's run here weren't blind: the calculation, and our rules for which values count, were refined after results on those cases had been seen, though nothing was fitted to them. With earlier builds and no larger supercell, a blind test missed our pass mark on 20 donors, whose depths were 0.15 eV from measured ones on average (75% of the mean depth). Formation energies were checked only for 8 interstitial 3d metals in Si, and were 0.43 eV (16%) from measured ones on average, and mostly too low.", "formation_energies": "They are VASP's, all shifted by under 0.01 eV, which is our DFT code's difference from it on single points at a charge of 0, each with its own elements. That is because VASP's PAW files here are lighter."}, "values": {"host_band_gap_in_HSE06_eV": 5.77, "stable_charges": [1, 0, -1, -3, -4], "further_charges_may_be_stable": true, "transition_levels": [{"charges": "+1/0", "above_valence_band_eV": 2.74, "below_conduction_band_eV": 3.03}, {"charges": "0/-1", "above_valence_band_eV": 4.05, "below_conduction_band_eV": 1.72}, {"charges": "-1/-3", "above_valence_band_eV": 5.14, "below_conduction_band_eV": 0.62}, {"charges": "-3/-4", "above_valence_band_eV": 5.53, "below_conduction_band_eV": 0.24}], "formation_energy_with_fermi_level_at_valence_band_top_eV": {"+1": 0.09, "0": 2.83, "-1": 6.88, "-2": 12.07, "-3": 17.17, "-4": 22.7, "-5": 28.84}, "formation_energy_with_fermi_level_in_mid_gap_eV": 2.83, "growth_for_these_energies": {"favours_the_defect": "most", "chemical_potentials_from_elements_at_0_K_eV": {"Nb": -1.63, "Si": -1.6}, "in_equilibrium_with": ["N₂ gas at 1000 K and 1 bar", "solid NbN from the Materials Project"]}, "unpaired_electrons": {"+1": 0, "0": 1, "-1": 2, "-3": 0, "-4": 1}, "capture_of_a_carrier": {"charge_before": 1, "captures": "electron", "zero_phonon_line_eV": 3.03, "relaxation_energy_eV": 0.64, "mean_phonon_energy_meV": 107, "huang_rhys_factor": 6.0, "classical_barrier_to_nonradiative_capture_eV": 2.2, "emission_peak_if_radiative_eV": 2.38, "emission_width_at_300_K_eV": 0.63}}, "bader_charges": {"method": "Bader's partition of r²SCAN's density in our DFT code, on VASP's structures and spins, in units of e. They are usually much smaller than formal charges.", "by_the_cell's_charge": {"+1": {"guest": 2.47, "atom_that_it_replaces": 3.22, "nearest_neighbours": [{"element": "N", "count": 4, "mean_charge": -2.06, "in_the_perfect_crystal": -2.41}]}, "0": {"guest": 2.17, "atom_that_it_replaces": 3.22, "nearest_neighbours": [{"element": "N", "count": 4, "mean_charge": -2.16, "in_the_perfect_crystal": -2.41}]}, "−1": {"guest": 1.84, "atom_that_it_replaces": 3.22, "nearest_neighbours": [{"element": "N", "count": 4, "mean_charge": -2.25, "in_the_perfect_crystal": -2.41}]}, "−3": {"guest": 1.94, "atom_that_it_replaces": 3.22, "nearest_neighbours": [{"element": "N", "count": 3, "mean_charge": -2.02, "in_the_perfect_crystal": -2.41}]}, "−4": {"guest": 1.68, "atom_that_it_replaces": 3.22, "nearest_neighbours": [{"element": "N", "count": 3, "mean_charge": -2.09, "in_the_perfect_crystal": -2.41}]}}}, "second_code": {"method": "Our DFT code repeated the stable states in r²SCAN as single points on VASP's structures and spins, with its own PAW files and its own energies of the elements. It then searched each for a lower electronic state, with the spin free and the atoms held. The structures, the band edges, any change in a larger supercell and any hydrogen-like estimate are taken from the first calculation, so those aren't checked.", "levels_above_valence_band": {"(+1/0)": {"VASP_eV": 2.74, "dft_eV": 2.74, "difference_as_percent_of_the_gap": 0.0}, "(0/−1)": {"VASP_eV": 4.05, "dft_eV": 4.04, "difference_as_percent_of_the_gap": -0.3}, "(−1/−3)": {"VASP_eV": 5.14, "dft_eV": 5.15, "difference_as_percent_of_the_gap": 0.1}, "(−3/−4)": {"VASP_eV": 5.53, "dft_eV": 5.49, "difference_as_percent_of_the_gap": -0.7}}, "formation_energy_from_the_elements_in_mid_gap": {"VASP_eV": 2.81, "dft_eV": 2.81, "difference_as_percent": -0.1}, "search_by_charge": {"+1": "It found no state more than 0.05 eV lower.", "0": "It found no state more than 0.05 eV lower.", "−1": "It found no state more than 0.05 eV lower.", "−3": "It found no state more than 0.05 eV lower.", "−4": "It found no state more than 0.05 eV lower."}}, "g0w0": {"method": "Our DFT code ran G₀W₀ from r²SCAN, without spin–orbit coupling, on the host's own cell, with a k-mesh of 5×2×2, and on the defect's closed shells, with the supercell's 84 sites and one k-point. A closed shell's quasiparticle gives the level with the atoms held, and our own code corrects that for the cell's size, taking its charge as a point. VASP's energy of the relaxation that follows is added where an electron leaves, and subtracted where one arrives. A level that takes several electrons at once is the mean of its steps. These levels weren't converged in the cell's size or checked against measurements, and a d or f level can depend strongly on the functional from which G₀W₀ starts.", "host's_gap_eV": 6.63, "levels": {"(+1/0)": {"r²SCAN's_level_as_percent_of_HSE06's_gap": 47, "G₀W₀'s_level_above_its_valence_band_eV": 2.94, "as_percent_of_its_gap": 44, "steps": [{"from_charge": 1, "to_charge": 0, "G₀W₀'s_level_with_the_atoms_held_eV": 3.6, "r²SCAN's_relaxation_energy_eV": 0.65, "change_in_a_larger_supercell_eV": -0.02}]}, "(−3/−4)": {"r²SCAN's_level_as_percent_of_HSE06's_gap": 96, "G₀W₀'s_level_above_its_valence_band_eV": 5.92, "as_percent_of_its_gap": 89, "steps": [{"from_charge": -3, "to_charge": -4, "G₀W₀'s_level_with_the_atoms_held_eV": 6.63, "r²SCAN's_relaxation_energy_eV": 0.8, "change_in_a_larger_supercell_eV": 0.08}]}}}}, "HSE06": {"method": {"name": "HSE06 supercell at one k-point, with the atoms relaxed from where r²SCAN left them after a search in PBEsol, and also from where the other hybrid did, and corrected for its size, with r²SCAN's changes of energy in a larger supercell of 168 atoms", "program": "Our DFT code, after the semilocal runs in VASP 6.6.1, with our own scripts for the search, the relaxations and the size correction", "known_error": "As it's run here, against 33 measured levels of 4d and 5d metals on a site (21 in Si or Ge), this method was 0.12 eV off on average, or 10% of the gap (32% at worst), and mostly too high, where guessing mid-gap is 26% off. Any that it didn't find in the gap (6) count as at its edge. That passed our mark. As it's run here, 19 levels of single donors were 0.10 eV from measured ones on average, or 32% of their mean depth. It gave no value for 1 more, which may be the harder ones. The tests of the method as it's run here weren't blind: the calculation, and our rules for which values count, were refined after results on those cases had been seen, though nothing was fitted to them. With an earlier build of VASP, no larger supercell and the atoms held, a blind test missed our pass mark on 20 donors, whose depths were 0.13 eV from measured ones on average (59% of the mean depth)."}, "values": {"host_band_gap_eV": 5.77, "stable_charges": [1, 0, -1, -2, -3, -4], "transition_levels": [{"charges": "+1/0", "above_valence_band_eV": 2.55, "below_conduction_band_eV": 3.21}, {"charges": "0/-1", "above_valence_band_eV": 3.91, "below_conduction_band_eV": 1.85}, {"charges": "-1/-2", "above_valence_band_eV": 5.14, "below_conduction_band_eV": 0.62}, {"charges": "-2/-3", "above_valence_band_eV": 5.18, "below_conduction_band_eV": 0.58}, {"charges": "-3/-4", "above_valence_band_eV": 5.38, "below_conduction_band_eV": 0.39}], "capture_of_a_carrier": {"charge_before": 1, "captures": "electron", "zero_phonon_line_eV": 3.21, "relaxation_energy_eV": 0.7, "mean_phonon_energy_meV": 112, "huang_rhys_factor": 6.2, "classical_barrier_to_nonradiative_capture_eV": 2.25, "emission_peak_if_radiative_eV": 2.51, "emission_width_at_300_K_eV": 0.67}}}, "DD-RSH-CAM": {"method": {"name": "DD-RSH-CAM supercell at one k-point, with the atoms relaxed from where r²SCAN left them after a search in PBEsol, and also from where the other hybrid did, and corrected for its size, with r²SCAN's changes of energy in a larger supercell of 168 atoms", "program": "Our DFT code, after the semilocal runs in VASP 6.6.1, with our own scripts for the search, the relaxations and the size correction", "known_error": "As it's run here, against 31 measured levels of 4d and 5d metals on a site (21 in Si or Ge), this method was 0.17 eV off on average, or 13% of the gap (32% at worst), and mostly too high, where guessing mid-gap is 25% off. Any that it didn't find in the gap (6) count as at its edge. That passed our mark. It gave no value for 2 more. As it's run here, 20 levels of single donors were 0.15 eV from measured ones on average, or 50% of their mean depth, and mostly too deep. The tests of the method as it's run here weren't blind: the calculation, and our rules for which values count, were refined after results on those cases had been seen, though nothing was fitted to them. With an earlier build of VASP, no larger supercell and the atoms held, a blind test missed our pass mark on 17 donors, whose depths were 0.19 eV from measured ones on average (79% of the mean depth)."}, "values": {"host_band_gap_eV": 6.87, "stable_charges": [1, 0, -1, -2, -4, -5], "further_charges_may_be_stable": true, "transition_levels": [{"charges": "+1/0", "above_valence_band_eV": 3.08, "below_conduction_band_eV": 3.79}, {"charges": "0/-1", "above_valence_band_eV": 4.5, "below_conduction_band_eV": 2.37}, {"charges": "-1/-2", "above_valence_band_eV": 5.95, "below_conduction_band_eV": 0.92}, {"charges": "-2/-4", "above_valence_band_eV": 6.09, "below_conduction_band_eV": 0.78}, {"charges": "-4/-5", "above_valence_band_eV": 6.48, "below_conduction_band_eV": 0.39}], "capture_of_a_carrier": {"charge_before": 1, "captures": "electron", "zero_phonon_line_eV": 3.79, "relaxation_energy_eV": 0.74, "mean_phonon_energy_meV": 115, "huang_rhys_factor": 6.4, "classical_barrier_to_nonradiative_capture_eV": 3.17, "emission_peak_if_radiative_eV": 3.06, "emission_width_at_300_K_eV": 0.69}}}}, "agreement": "The functionals r²SCAN, HSE06 and DD-RSH-CAM agree that this defect can turn positive (a donor level) or negative (an acceptor level), but not on its charges: in r²SCAN it is stable at a charge of +1, 0, −1, −3 and −4; in HSE06 at +1, 0, −1, −2, −3 and −4; in DD-RSH-CAM at +1, 0, −1, −2, −4 and −5. A level counts here however deep it is, and needn't dope the crystal. Further charges may be stable in r²SCAN and DD-RSH-CAM. Of the levels that can be compared, (0/−1) differs most: r²SCAN, HSE06 and DD-RSH-CAM put it 70%, 68% and 66% of the way up their gaps, and differ by 4% of the gap. These results aren't independent: the hybrids start from r²SCAN's structures and spins, or from each other's, and try no other charge, and r²SCAN takes HSE06's band edges.", "formation_energy_from_the_elements_in_mid_gap": {"about": "The guest comes from its element at 0 K, and any atom that it replaces returns to its own, so no compound limits their chemical potentials. The Fermi level is in the middle of HSE06's gap, and each method has its own lowest charge there. The elements have r²SCAN's structures and magnetic orders in each method, but for weak moments and moves worth under 0.05 eV, and any change that r²SCAN found in a larger supercell is added in each. Unless it's noted otherwise, the r²SCAN and rev-vdW-DF2 values are VASP's, shifted by our DFT code's difference from it on single points in r²SCAN. The HSE06 value comes from the same code and supercells as its levels, with no dispersion forces. The rev-vdW-DF2 value comes from single points in VASP on r²SCAN's structures and spins, at each charge within 0.5 eV of the lowest in r²SCAN. HSE06's and rev-vdW-DF2's formation energies haven't been checked against measurements. HSE06's value rests on elemental Nb, and a hybrid is poorly suited to a metal with partly filled d bands.", "r²SCAN": {"program": "VASP, shifted towards our DFT code", "charge": 0, "energy_eV": 2.81}, "HSE06": {"program": "our DFT code", "charge": 0, "energy_eV": 2.69, "by_charge_with_fermi_level_at_valence_band_top_eV": {"+1": 0.14, "0": 2.69, "−1": 6.6, "−2": 11.74, "−3": 16.93, "−4": 22.31}}, "rev-vdW-DF2": {"program": "VASP, shifted towards our DFT code", "charge": 0, "energy_eV": 3.05}, "agreement": {"on_the_sign": "they agree", "spread_eV": 0.36, "spread_as_percent_of_the_mean_size": 13}}, "explaining_quantities": {"about": "These are for the first supercell, and the charges that came out stable, except those whose energy is only an estimate. Each functional relaxes from the last one's structure, and stops once it's predicted to gain under 8 meV more (16 in r²SCAN, after its first step), so distances may be a few hundredths of an Å off its own minimum, or still the last one's. One k-point can split bonds that should be equal, by as much as 6% for a soft centre in a narrow gap, and so a splitting of that size doesn't show a real distortion. A guest's move off its site may be false too. Orbitals are Kohn–Sham ones at the supercell's one k-point, which misses the band edges, and count from that functional's own valence-band top with no correction for the cell's charge, so they aren't transition levels. The nearest atoms needn't all be bonded.", "host_band_edges_on_r²SCAN's_structure_with_the_mean_potentials_aligned": {"r²SCAN": {"valence_band_top_eV": 0.0, "conduction_band_bottom_eV": 4.98}, "HSE06": {"valence_band_top_eV": -0.69, "conduction_band_bottom_eV": 5.08}}, "host_static_permittivity_in_r²SCAN_principal_values": [7.8, 7.8, 7.8], "r²SCAN": {"moments_and_shares": "within VASP's atomic spheres", "nearest_atoms_of_the_replaced_atom_Å": {"N": [1.73, 1.73, 1.74, 1.74]}, "by_charge": {"+1": {"nearest_atoms_Å": {"N": [1.91, 1.91, 1.92, 1.93]}, "guest_off_its_site_Å": 0.13, "largest_move_of_a_host_atom_Å": 0.24, "the_cell's_moment_μB": 0, "highest_filled_orbital": {"eV": -0.35, "percent_on_the_guest": 0}, "lowest_empty_orbital": {"eV": 2.38, "percent_on_the_guest": 77}}, "0": {"nearest_atoms_Å": {"N": [1.94, 1.95, 1.97, 2.04]}, "guest_off_its_site_Å": 0.25, "largest_move_of_a_host_atom_Å": 0.31, "the_cell's_moment_μB": 1, "moment_on_the_guest_μB": 0.68, "highest_filled_orbital": {"eV": 2.15, "percent_on_the_guest": 76}, "lowest_empty_orbital": {"eV": 3.32, "percent_on_the_guest": 78}}, "-1": {"nearest_atoms_Å": {"N": [1.98, 2.03, 2.03, 2.14]}, "guest_off_its_site_Å": 0.36, "largest_move_of_a_host_atom_Å": 0.36, "the_cell's_moment_μB": 2, "moment_on_the_guest_μB": 1.28, "highest_filled_orbital": {"eV": 2.92, "percent_on_the_guest": 79}, "lowest_empty_orbital": {"eV": 4.42, "percent_on_the_guest": 69}}, "-3": {"nearest_atoms_Å": {"N": [1.78, 2.08, 2.08, 2.46]}, "guest_off_its_site_Å": 0.84, "largest_move_of_a_host_atom_Å": 1.95, "the_cell's_moment_μB": 0, "highest_filled_orbital": {"eV": 1.47, "percent_on_the_guest": 36}, "lowest_empty_orbital": {"eV": 3.75, "percent_on_the_guest": 74}}, "-4": {"nearest_atoms_Å": {"N": [1.81, 2.19, 2.2, 2.38]}, "guest_off_its_site_Å": 0.79, "largest_move_of_a_host_atom_Å": 1.86, "the_cell's_moment_μB": 1, "moment_on_the_guest_μB": 0.61, "highest_filled_orbital": {"eV": 2.95, "percent_on_the_guest": 74}, "lowest_empty_orbital": {"eV": 4.42, "percent_on_the_guest": 68}}}}, "HSE06": {"moments_and_shares": "Hirshfeld's and Voronoi's, in our DFT code", "nearest_atoms_of_the_replaced_atom_Å": {"N": [1.73, 1.73, 1.74, 1.74]}, "by_charge": {"+1": {"nearest_atoms_Å": {"N": [1.9, 1.9, 1.9, 1.92]}, "guest_off_its_site_Å": 0.13, "largest_move_of_a_host_atom_Å": 0.22, "the_cell's_moment_μB": 0, "highest_filled_orbital": {"eV": -0.38, "percent_on_the_guest": 0}, "lowest_empty_orbital": {"eV": 3.42, "percent_on_the_guest": 56}}, "0": {"nearest_atoms_Å": {"N": [1.93, 1.93, 1.96, 2.02]}, "guest_off_its_site_Å": 0.24, "largest_move_of_a_host_atom_Å": 0.29, "the_cell's_moment_μB": 1, "moment_on_the_guest_μB": 0.7, "highest_filled_orbital": {"eV": 2.2, "percent_on_the_guest": 57}, "lowest_empty_orbital": {"eV": 4.43, "percent_on_the_guest": 54}}, "-1": {"nearest_atoms_Å": {"N": [1.96, 2.01, 2.01, 2.13]}, "guest_off_its_site_Å": 0.36, "largest_move_of_a_host_atom_Å": 0.34, "the_cell's_moment_μB": 2, "moment_on_the_guest_μB": 1.35, "highest_filled_orbital": {"eV": 3.01, "percent_on_the_guest": 58}, "lowest_empty_orbital": {"eV": 5.4, "percent_on_the_guest": 37}}, "-2": {"nearest_atoms_Å": {"N": [2.0, 2.01, 2.02, 2.17]}, "guest_off_its_site_Å": 0.43, "largest_move_of_a_host_atom_Å": 0.42, "the_cell's_moment_μB": 1, "moment_on_the_guest_μB": 0.76, "highest_filled_orbital": {"eV": 3.39, "percent_on_the_guest": 58}, "lowest_empty_orbital": {"eV": 5.71, "percent_on_the_guest": 28}}, "-3": {"nearest_atoms_Å": {"N": [1.77, 2.07, 2.08, 2.45]}, "guest_off_its_site_Å": 0.84, "largest_move_of_a_host_atom_Å": 1.93, "the_cell's_moment_μB": 0, "highest_filled_orbital": {"eV": 1.66, "percent_on_the_guest": 27}, "lowest_empty_orbital": {"eV": 4.72, "percent_on_the_guest": 49}}, "-4": {"nearest_atoms_Å": {"N": [1.79, 2.19, 2.2, 2.37]}, "guest_off_its_site_Å": 0.79, "largest_move_of_a_host_atom_Å": 1.84, "the_cell's_moment_μB": 1, "moment_on_the_guest_μB": 0.68, "highest_filled_orbital": {"eV": 3.02, "percent_on_the_guest": 54}, "lowest_empty_orbital": {"eV": 5.26, "percent_on_the_guest": 40}}}}, "DD-RSH-CAM": {"moments_and_shares": "Hirshfeld's and Voronoi's, in our DFT code", "nearest_atoms_of_the_replaced_atom_Å": {"N": [1.73, 1.74, 1.74, 1.74]}, "by_charge": {"+1": {"nearest_atoms_Å": {"N": [1.9, 1.9, 1.9, 1.91]}, "guest_off_its_site_Å": 0.12, "largest_move_of_a_host_atom_Å": 0.22, "the_cell's_moment_μB": 0, "highest_filled_orbital": {"eV": -0.39, "percent_on_the_guest": 0}, "lowest_empty_orbital": {"eV": 4.56, "percent_on_the_guest": 55}}, "0": {"nearest_atoms_Å": {"N": [1.93, 1.93, 1.95, 2.02]}, "guest_off_its_site_Å": 0.22, "largest_move_of_a_host_atom_Å": 0.28, "the_cell's_moment_μB": 1, "moment_on_the_guest_μB": 0.72, "highest_filled_orbital": {"eV": 2.09, "percent_on_the_guest": 57}, "lowest_empty_orbital": {"eV": 5.59, "percent_on_the_guest": 53}}, "-1": {"nearest_atoms_Å": {"N": [1.97, 2.02, 2.02, 2.12]}, "guest_off_its_site_Å": 0.33, "largest_move_of_a_host_atom_Å": 0.35, "the_cell's_moment_μB": 2, "moment_on_the_guest_μB": 1.4, "highest_filled_orbital": {"eV": 2.99, "percent_on_the_guest": 58}, "lowest_empty_orbital": {"eV": 6.63, "percent_on_the_guest": 32}}, "-2": {"nearest_atoms_Å": {"N": [2.0, 2.01, 2.02, 2.18]}, "guest_off_its_site_Å": 0.42, "largest_move_of_a_host_atom_Å": 0.41, "the_cell's_moment_μB": 1, "moment_on_the_guest_μB": 0.82, "highest_filled_orbital": {"eV": 3.66, "percent_on_the_guest": 35}, "lowest_empty_orbital": {"eV": 6.87, "percent_on_the_guest": 25}}, "-4": {"nearest_atoms_Å": {"N": [1.78, 2.19, 2.2, 2.4]}, "guest_off_its_site_Å": 0.79, "largest_move_of_a_host_atom_Å": 1.83, "the_cell's_moment_μB": 1, "moment_on_the_guest_μB": 0.72, "highest_filled_orbital": {"eV": 3.08, "percent_on_the_guest": 55}, "lowest_empty_orbital": {"eV": 6.47, "percent_on_the_guest": 37}}, "-5": {"nearest_atoms_Å": {"N": [1.83, 2.25, 2.26, 2.29]}, "guest_off_its_site_Å": 0.65, "largest_move_of_a_host_atom_Å": 1.87, "the_cell's_moment_μB": 0, "highest_filled_orbital": {"eV": 3.51, "percent_on_the_guest": 48}, "lowest_empty_orbital": {"eV": 6.62, "percent_on_the_guest": 29}}}}}, "structure": {"host": {"relaxed_in": "r²SCAN", "relaxed_by": "our DFT code", "cell": {"a": 7.606, "c": 2.906}, "sites": [["Si", "6h", 0.1754, 0.406, 0.25], ["N", "2c", "1/3", "2/3", 0.25], ["N", "6h", 0.3303, 0.2991, 0.25]], "starting_structure": "a measured one from the Crystallography Open Database"}, "defect_in_r²SCAN": {"supercell_vectors_Å": [[3.803, -6.587, 5.812], [-7.606, 0.0, 5.812], [-3.803, -6.587, -5.812]], "the_16_nearest_atoms_from_the_guest_by_charge_Å": {"+1": [["N", -0.79, -0.56, 1.65], ["N", -0.79, -0.55, -1.65], ["N", 0.37, 1.88, 0.0], ["N", 1.78, -0.75, 0.0], ["N", -2.36, 1.64, 0.0], ["Si", 0.12, -0.01, 3.0], ["Si", 0.12, 0.01, -3.0], ["Si", -1.07, 2.83, 0.0], ["Si", -2.18, -1.58, -1.51], ["Si", -2.18, -1.58, 1.5], ["Si", 2.0, 2.46, -0.01], ["N", -2.04, -2.46, 0.0], ["Si", 2.58, -1.17, 1.49], ["Si", 2.58, -1.18, -1.49], ["N", 0.32, 1.69, 2.89], ["N", 0.34, 1.71, -2.9]], "0": [["N", -0.69, -0.59, 1.72], ["N", -0.69, -0.57, -1.73], ["N", 0.47, 1.91, 0.0], ["N", 1.88, -0.8, -0.01], ["N", -2.23, 1.6, 0.0], ["Si", -0.95, 2.82, 0.0], ["Si", -2.04, -1.59, 1.5], ["Si", -2.04, -1.59, -1.51], ["Si", 0.24, -0.04, 3.01], ["Si", 0.25, -0.02, -3.02], ["N", -1.92, -2.49, -0.01], ["Si", 2.09, 2.43, -0.01], ["Si", 2.67, -1.19, 1.46], ["Si", 2.67, -1.2, -1.47], ["N", 0.43, 1.67, 2.91], ["N", 0.46, 1.69, -2.92]], "-1": [["N", 0.58, 1.9, 0.01], ["N", -0.56, -0.86, 1.75], ["N", -0.58, -0.82, -1.76], ["N", 1.95, -0.88, 0.0], ["N", -2.15, 1.48, 0.0], ["Si", -0.88, 2.71, 0.0], ["Si", -1.95, -1.74, 1.49], ["Si", 0.33, -0.19, -2.99], ["Si", -1.95, -1.74, -1.51], ["Si", 0.32, -0.23, 2.99], ["Si", 2.19, 2.32, -0.01], ["N", -1.9, -2.65, -0.01], ["N", 0.5, 1.5, 2.9], ["N", 0.53, 1.54, -2.9], ["Si", 2.73, -1.31, 1.44], ["Si", 2.72, -1.31, -1.44]], "-3": [["N", 0.54, -1.7, 0.01], ["N", -1.2, 0.29, 1.67], ["N", -1.2, 0.28, -1.68], ["N", -0.01, 2.46, 0.02], ["Si", 2.07, -0.29, 1.49], ["Si", 2.07, -0.28, -1.5], ["N", -2.49, -1.63, -0.01], ["Si", -2.53, -0.71, 1.5], ["Si", -2.54, -0.72, -1.53], ["Si", -0.28, 0.77, 2.97], ["Si", -0.28, 0.8, -2.98], ["N", 1.29, 0.09, -3.06], ["N", 1.3, 0.08, 3.05], ["Si", 2.05, -2.78, 0.0], ["Si", 1.49, 3.15, -0.01], ["N", 2.47, -2.02, -1.55]], "-4": [["N", 0.46, -1.75, 0.03], ["N", -1.41, 0.24, 1.66], ["N", -1.4, 0.23, -1.68], ["N", -0.11, 2.38, 0.02], ["Si", 1.93, -0.4, 1.51], ["Si", 1.93, -0.4, -1.53], ["Si", -0.41, 0.64, 2.92], ["Si", -0.42, 0.66, -2.94], ["Si", -2.66, -0.82, 1.47], ["Si", -2.66, -0.82, -1.51], ["N", -2.66, -1.77, -0.02], ["N", 1.17, -0.05, 3.08], ["N", 1.14, -0.05, -3.09], ["Si", 1.39, 3.06, -0.01], ["Si", 1.91, -2.86, 0.0], ["N", 2.35, -2.14, -1.57]]}}}, "notes": {"on all the methods": ["Charges from +1 to −5 were calculated, in a supercell of 84 atoms whose images lie 9.6 Å apart. There, at one mean-value k-point, away from Γ, VASP relaxed 110 defect structures with PBEsol, and then, with r²SCAN, the best at each charge that the defect held. A relaxation stops, often at its first step in the second functional, once it is predicted to gain under 4 meV more in the first or 8 meV in the second (16 after its first step), and that gain is counted. One that runs out of steps may have up to 50 meV left. The size correction (after Kumagai and Oba) uses a static permittivity of 7.7 to 7.8 by axis. Of the structures in PBEsol, 60 began from random distortions, at charges of +1, 0, −1, −2, −3, −4 and −5. Where PBEsol left other forms near the best there, the lowest few were relaxed in r²SCAN too. Last, eight in PBEsol began from the best structure of a nearby charge, which led to a lower state at a charge of −3. That stage, with its finds carried to nearby charges, lowered the first supercell's own state by 0.55 eV at −3.", "Only the nearest neighbours are listed, so longer bonds may be left out.", "Every value leaves out spin–orbit coupling, which in r²SCAN hardly changes the host's gap.", "The host was relaxed with its symmetry kept. On a coarser k-mesh that both codes took, VASP's gap with the supercell's PAW files differs from our DFT code's in HSE06 by −0.003 eV (−0.1%), and in DD-RSH-CAM by +0.005 eV (+0.1%).", "DD-RSH-CAM's share of exact exchange comes from the electronic permittivity in r²SCAN, and wasn't made self-consistent. Fitted to the screening in the random-phase approximation on r²SCAN's bands, its inverse range is 1.46 Å⁻¹.", "The search can still miss a lower structure. In 91 settled defects of a random sample, twelve further random starting structures at each charge that they held lowered the least energy at some Fermi level by over 0.1 eV in 11, in r²SCAN's first supercell. The median of those falls was 0.4 eV (17% of the gap), and the largest 1.9 eV. Counting unstable charges too, 27 of 424 states fell by over 0.1 eV. This record's values include no such further random structures.", "To scale any error here, 0.1 eV is 1.7% of this crystal's gap in HSE06. The tests and other runs of ours that the methods' notes cite mostly used earlier builds of the programs."], "on r²SCAN": ["Aligned by the mean electrostatic potential, HSE06's valence-band top lies 0.69 eV below r²SCAN's, and its conduction-band bottom 0.10 eV above r²SCAN's, whose gap is 4.98 eV with the supercell's settings. Unless it is said below, a deep level stays put while those edges move, so its depth changes by that edge's shift.", "With r²SCAN, VASP also relaxed the states that are stable or nearly so in a larger supercell, of 168 atoms whose images lie 13.2 Å apart, and corrected them likewise. That changed their energies by −0.03 eV at +1, −0.04 eV at 0, −0.04 eV at −1, −0.02 eV at −2, +0.10 eV at −3 and +0.18 eV at −4. The results include those changes, while the structures and the relaxation that follows a capture are the first cell's. Any other charge takes the change of the nearest one that was repeated. Counting from the valence-band top, the first cell alone gave (+1/0) at 2.76 eV; (0/−1) at 4.05 eV; (−1/−3) at 5.07 eV; (−3/−4) at 5.44 eV.", "The level (−1/−3) takes more than one electron at once, but there the charge −2 lies 0.05 eV higher, so near that a negative U isn't shown.", "At a charge of +1, it has 4 N at 1.92 Å, where Si had 4 N at 1.73 Å. At a charge of 0, with one unpaired electron and 86% of the atoms' spin on one Nb, it has 4 N at 1.94 to 2.04 Å, where Si had 4 N at 1.73 Å. At a charge of −1, with two unpaired electrons and 88% of the atoms' spin on one Nb, it has 4 N at 1.98 to 2.14 Å, where Si had 4 N at 1.73 Å, and lies 0.4 Å off the site. At a charge of −3, it has 3 N at 1.78 to 2.08 Å, where Si had 4 N at 1.73 Å (of which 1 N is now 2.46 Å away), and lies 0.8 Å off the site, and one N atom has moved 2.0 Å off its site. At a charge of −4, with one unpaired electron and 77% of the atoms' spin on one Nb, it has 3 N at 1.81 to 2.20 Å, where Si had 4 N at 1.73 Å (of which 1 N is now 2.38 Å away), and lies 0.8 Å off the site, and one N atom has moved 1.9 Å off its site.", "At a charge of +1 the defect can capture an electron from the conduction-band bottom, which frees 3.03 eV. The atoms then move, by 1.3 amu^½ Å in mass-weighted distance, and give 0.64 eV to phonons, so the emission peaks at 2.38 eV. Of that relaxation, 0.24 eV is the correction for the cell's size, mostly for the ions' polarisation beyond it. The motion and its forces are only those within the cell. By the forces that set off that motion, the phonons' mean energy is 107 meV, and so the Huang–Rhys factor is 6.0. That makes the band 0.62 eV wide at half its height in the cold, and 0.63 eV at 300 K. The two states' parabolas cross 2.2 eV up, which is the classical barrier to capture without light. Any error in HSE06's gap passes into these energies. Stiff modes rule the phonons' mean energy, so the Huang–Rhys factor is a lower bound. This isn't the light of a transition within Nb's own d or f shells, which wasn't calculated. The electron is taken from its band's edge, though by this method it first traps itself in this crystal, by perhaps 0.28 eV, which would lower the zero-phonon line by as much. In our tests of an earlier version of this method in GaN, emission peaks were 0.15 to 0.9 eV too low, or 4 to 26% of its gap.", "Where Nb has a partly filled d or f shell, its levels are less sure, since r²SCAN misplaces such a shell. That near the conduction-band bottom, and at so high a charge, (−3/−4) may not lie in the gap at all, given the error of the correction for the cell's size.", "N₂ is taken as no richer than at 1000 K and 1 bar, and all else is at 0 K. With the Fermi level less than 0.09 eV below the conduction-band bottom its energy is below zero, so it would form until it had pushed the Fermi level back.", "The size correction reaches 4.8 eV in the first supercell, so the energy at a charge of −3, −4 and −5 is less sure. By this method, the last electron at a charge of −4 is bound hardly more deeply, if at all, than one that traps itself in the perfect crystal, which gains perhaps 0.28 eV with its self-interaction avoided. So it may belong or pass to the host, and that charge may not be stable. HSE06 often makes so wide a gap too narrow, by a few tenths of an eV or, in the widest, by over 2 eV, so levels may lie further from one edge or both than is given, and one just inside the true gap may be missed. The edges' error also passes into the formation energies of charged states, and of those with a shallow or localised carrier.", "The chemical potentials rest on energies at 0 K in r²SCAN, by our DFT code, of the elements, the host and any competing phases, each relaxed within its symmetry and searched for lower magnetic states in small cells. Those phases were picked from lists of known and predicted crystals by earlier calculations and learned potentials' estimates, so one may have been missed. Unmeasured cells that seem to be only the host with a little of the guest weren't counted."], "on HSE06": ["Our DFT code then relaxed the perfect cell and eight of the defect's structures in HSE06, on the same lattice. The perfect cell's atoms hardly moved. The valence-band top and the gap of 5.77 eV are HSE06's by our DFT code for the crystal's own cell, whose atoms were relaxed likewise, but on a k-mesh and with its symmetry kept. That hardly changed the gap.", "At each structure's end our DFT code searched for a lower electronic state, with the net spin free. The atoms were held in that search, so it can miss a state that is lower only once they have moved. For the states that count it found none more than 0.03 eV lower.", "At a charge of −5 the defect was also relaxed from the structure and spin that it has in DD-RSH-CAM, which gave the state that counts, whose gain on relaxing is from there.", "With r²SCAN, VASP also relaxed the states that are stable or nearly so in a larger supercell, of 168 atoms whose images lie 13.2 Å apart, and corrected them likewise. That changed their energies by −0.03 eV at +1, −0.04 eV at 0, −0.04 eV at −1, −0.02 eV at −2, +0.10 eV at −3 and +0.18 eV at −4. HSE06 wasn't run in that cell, and its energies at those charges are given the same changes. Any other charge takes the change of the nearest one that was repeated.", "As the Fermi level rises through the gap, the defect's charge goes from +1 to 0, then −1, then −2, then −3, then −4. (+1/0) lies 2.55 eV above the valence-band top and 3.21 eV below the conduction-band bottom. (0/−1) lies 3.91 eV above the valence-band top and 1.85 eV below the conduction-band bottom. (−1/−2) lies 5.14 eV above the valence-band top and 0.62 eV below the conduction-band bottom. (−2/−3) lies 5.18 eV above the valence-band top and 0.58 eV below the conduction-band bottom. (−3/−4) lies 5.38 eV above the valence-band top and 0.39 eV below the conduction-band bottom.", "Counting from the valence-band top, the study from r²SCAN's energies, in the same gap, has (+1/0) at 2.74 eV; (0/−1) at 4.05 eV; (−1/−3) at 5.14 eV; (−3/−4) at 5.53 eV.", "At a charge of +1, it has 4 N at 1.91 Å, where Si had 4 N at 1.73 Å. At a charge of 0, with one unpaired electron and 70% of the atoms' spin on one Nb, it has 4 N at 1.93 to 2.02 Å, where Si had 4 N at 1.73 Å. At a charge of −1, with two unpaired electrons and 68% of the atoms' spin on one Nb, it has 4 N at 1.96 to 2.13 Å, where Si had 4 N at 1.73 Å, and lies 0.4 Å off the site. At a charge of −2, with one unpaired electron and 69% of the atoms' spin on one Nb, it has 4 N at 2.00 to 2.17 Å, where Si had 4 N at 1.73 Å, and lies 0.4 Å off the site. At a charge of −3, it has 3 N at 1.77 to 2.08 Å, where Si had 4 N at 1.73 Å (of which 1 N is now 2.45 Å away), and lies 0.8 Å off the site, and one N atom has moved 1.9 Å off its site.", "At a charge of −5 it can rearrange, but the best such structure that was found misses being stable by 0.02 eV where it comes nearest: it has 1 N at 1.83 Å, where Si had 4 N at 1.73 Å (of which 3 N are now 2.24 to 2.29 Å away), and lies 0.7 Å off the site, and one N atom has moved 1.9 Å off its site.", "The defect's own relaxation in HSE06 gained 0.02 eV at +1, 0.02 eV at 0, 0.02 eV at −1, 0.02 eV at −2, 0.01 eV at −3, 0.01 eV at −4 and 0.04 eV at −5.", "At a charge of +1 the defect can capture an electron from the conduction-band bottom, which frees 3.21 eV. The atoms then move, by 1.2 amu^½ Å in mass-weighted distance, and give 0.70 eV to phonons, so the emission peaks at 2.51 eV. Of that relaxation, 0.24 eV is the correction for the cell's size, mostly for the ions' polarisation beyond it. The motion and its forces are only those within the cell. By the forces that set off that motion, the phonons' mean energy is 112 meV, and so the Huang–Rhys factor is 6.2. That makes the band 0.66 eV wide at half its height in the cold, and 0.67 eV at 300 K. The two states' parabolas cross 2.3 eV up, which is the classical barrier to capture without light. Any error in HSE06's gap passes into these energies. Stiff modes rule the phonons' mean energy, so the Huang–Rhys factor is a lower bound. This isn't the light of a transition within Nb's own d or f shells, which wasn't calculated. This hybrid's light, as it's calculated here, wasn't checked against measurement.", "Where Nb has a partly filled d or f shell, its levels are less sure, since its starting structures and spins come from semilocal functionals, and a hybrid too can misplace such a shell.", "The charges −2 and −3 are stable by 0.10 eV at most, which is within this method's error, so they may not all be stable. In the study in r²SCAN, the last electron at a charge of −4 is bound hardly more deeply, if at all, than one that traps itself in the perfect crystal, which gains perhaps 0.28 eV with its self-interaction avoided. So it may belong or pass to the host, and that charge may not be stable. HSE06 often makes so wide a gap too narrow, by a few tenths of an eV or, in the widest, by over 2 eV, so levels may lie further from one edge or both than is given, and one just inside the true gap may be missed."], "on DD-RSH-CAM": ["Our DFT code then relaxed the perfect cell and eight of the defect's structures in DD-RSH-CAM, on the same lattice. The perfect cell's atoms moved by up to 0.01 Å, which gained 0.00 eV, and the defect's structures were given the same moves beforehand. The valence-band top and the gap of 6.87 eV are DD-RSH-CAM's by our DFT code for the crystal's own cell, whose atoms were relaxed likewise, but on a k-mesh and with its symmetry kept. That hardly changed the gap. DD-RSH-CAM's share of exact exchange falls from 100% at short range to 25% at long range, which is the inverse of the crystal's electronic permittivity, and is half way between at 0.3 Å.", "At each structure's end our DFT code searched for a lower electronic state, with the net spin free. The atoms were held in that search, so it can miss a state that is lower only once they have moved. For the states that count it found none more than 0.03 eV lower.", "At a charge of −5 the defect was also relaxed from the structure and spin that it has in HSE06, which gave no clearly lower state that it holds tightly.", "With r²SCAN, VASP also relaxed the states that are stable or nearly so in a larger supercell, of 168 atoms whose images lie 13.2 Å apart, and corrected them likewise. That changed their energies by −0.03 eV at +1, −0.04 eV at 0, −0.04 eV at −1, −0.02 eV at −2, +0.10 eV at −3 and +0.18 eV at −4. DD-RSH-CAM wasn't run in that cell, and its energies at those charges are given the same changes. Any other charge takes the change of the nearest one that was repeated.", "As the Fermi level rises through the gap, the defect's charge goes from +1 to 0, then −1, then −2, then −4, then −5. (+1/0) lies 3.08 eV above the valence-band top and 3.79 eV below the conduction-band bottom. (0/−1) lies 4.50 eV above the valence-band top and 2.37 eV below the conduction-band bottom. (−1/−2) lies 5.95 eV above the valence-band top and 0.92 eV below the conduction-band bottom. (−2/−4) lies 6.09 eV above the valence-band top and 0.78 eV below the conduction-band bottom. It takes more than one electron at once, but there the charge −3 lies 0.09 eV higher, so near that a negative U isn't shown. (−4/−5) lies 6.48 eV above the valence-band top and 0.39 eV below the conduction-band bottom.", "Counting from the valence-band top, the study from r²SCAN's energies, in HSE06's gap of 5.8 eV, has (+1/0) at 2.74 eV; (0/−1) at 4.05 eV; (−1/−3) at 5.14 eV; (−3/−4) at 5.53 eV. That puts (+1/0) 3.03 eV, (0/−1) 1.72 eV, (−1/−3) 0.62 eV and (−3/−4) 0.24 eV below HSE06's conduction-band bottom.", "At a charge of +1, it has 4 N at 1.90 Å, where Si had 4 N at 1.73 Å. At a charge of 0, with one unpaired electron and 73% of the atoms' spin on one Nb, it has 4 N at 1.93 to 2.02 Å, where Si had 4 N at 1.73 Å. At a charge of −1, with two unpaired electrons and 70% of the atoms' spin on one Nb, it has 4 N at 1.97 to 2.12 Å, where Si had 4 N at 1.73 Å, and lies 0.3 Å off the site. At a charge of −2, with one unpaired electron and 70% of the atoms' spin on one Nb, it has 4 N at 2.00 to 2.18 Å, where Si had 4 N at 1.73 Å, and lies 0.4 Å off the site. At a charge of −4, with one unpaired electron and 63% of the atoms' spin on one Nb, it has 1 N at 1.78 Å, where Si had 4 N at 1.73 Å (of which 3 N are now 2.19 to 2.40 Å away), and lies 0.8 Å off the site, and one N atom has moved 1.8 Å off its site.", "The defect's own relaxation in DD-RSH-CAM gained 0.02 eV at +1, 0.03 eV at 0, 0.03 eV at −1, 0.04 eV at −2, 0.04 eV at −3, 0.04 eV at −4 and 0.20 eV at −5.", "At a charge of +1 the defect can capture an electron from the conduction-band bottom, which frees 3.79 eV. The atoms then move, by 1.2 amu^½ Å in mass-weighted distance, and give 0.74 eV to phonons, so the emission peaks at 3.06 eV. Of that relaxation, 0.24 eV is the correction for the cell's size, mostly for the ions' polarisation beyond it. The motion and its forces are only those within the cell. By the forces that set off that motion, the phonons' mean energy is 115 meV, and so the Huang–Rhys factor is 6.4. That makes the band 0.69 eV wide at half its height in the cold, and 0.69 eV at 300 K. The two states' parabolas cross 3.2 eV up, which is the classical barrier to capture without light. Any error in DD-RSH-CAM's gap passes into these energies. Stiff modes rule the phonons' mean energy, so the Huang–Rhys factor is a lower bound. This isn't the light of a transition within Nb's own d or f shells, which wasn't calculated. This hybrid's light, as it's calculated here, wasn't checked against measurement.", "Where Nb has a partly filled d or f shell, its levels are less sure, since its starting structures and spins come from semilocal functionals, and a hybrid too can misplace such a shell. At a charge of −5 the correction for the cell's size is 4.8 eV. It takes the charge as a point, and hasn't been tested here at so high a charge, so what rests on that state is less sure than usual.", "In the study in r²SCAN, the last electron at a charge of −5 is bound hardly more deeply, if at all, than one that traps itself in the perfect crystal, which gains perhaps 0.28 eV with its self-interaction avoided. So it may belong or pass to the host, and that charge may not be stable."]}, "run_times": ["HSE06 single point, with a search for lower states, in our DFT code (84 atoms): 217 s on 8 vCPUs (AMD EPYC).", "HSE06 relaxation, with a search for lower states, in our DFT code, 2 runs (84 atoms): 79 to 327 s each on 8 vCPUs (AMD EPYC).", "HSE06 band edges of the host in our DFT code (14 atoms): 9 s on 16 vCPUs (AMD EPYC).", "HSE06 relaxation of the host's own cell in our DFT code (14 atoms): 15 s on 8 vCPUs (AMD EPYC).", "HSE06 band edges of the host in our DFT code (14 atoms): 36 s on 8 vCPUs (Intel Xeon).", "HSE06 relaxation, with a search for lower states, in our DFT code, 7 runs (84 atoms): 18 to 27 s each on one H200.", "DD-RSH-CAM single point, with a search for lower states, in our DFT code (84 atoms): 264 s on 8 vCPUs (AMD EPYC).", "DD-RSH-CAM relaxation, with a search for lower states, in our DFT code, 2 runs (84 atoms): 142 to 391 s each on 8 vCPUs (AMD EPYC).", "DD-RSH-CAM band edges of the host in our DFT code (14 atoms): 12 s on 16 vCPUs (AMD EPYC).", "DD-RSH-CAM relaxation of the host's own cell in our DFT code (14 atoms): 55 s on 8 vCPUs (Intel Xeon).", "DD-RSH-CAM band edges of the host in our DFT code (14 atoms): 49 s on 8 vCPUs (Intel Xeon).", "DD-RSH-CAM relaxation, with a search for lower states, in our DFT code, 5 runs (84 atoms): 27 to 45 s each on one H200.", "DD-RSH-CAM relaxation, with a search for lower states, in our DFT code, 2 runs (84 atoms): 52 to 62 s each on one H100.", "HSE06 single point, with a search for lower states, in our DFT code (84 atoms): 22 s on one H200.", "DD-RSH-CAM single point, with a search for lower states, in our DFT code (84 atoms): 26 s on one H200.", "HSE06 single point of a reference in our DFT code, 2 runs (1 to 2 atoms): 13 to 21 s each on 8 vCPUs (AMD EPYC).", "r²SCAN single point, with a search for lower states, in our DFT code, 6 runs (84 atoms): 31 to 119 s each on 8 vCPUs (AMD EPYC, Intel Xeon).", "r²SCAN single point of a reference in our DFT code, 2 runs (1 to 2 atoms): 3 to 9 s each on 8 vCPUs (AMD EPYC, Intel Xeon).", "G₀W₀ of the host in our DFT code (14 atoms): 8 s on 16 vCPUs (AMD EPYC).", "G₀W₀ of a doped supercell in our DFT code, 2 runs (84 atoms): 50 to 53 s each on 16 vCPUs (Intel Xeon)."]}